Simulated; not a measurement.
{"formula": "BaSnO3", "space_group": "Pm-3m", "property": "point defect", "of": {"defect": "N on O's site"}, "method": {"name": "HSE06 supercell at one k-point, with the atoms relaxed from where r²SCAN left them after a search in PBEsol, and corrected for its size, with r²SCAN's changes of energy in a larger supercell of 130 atoms", "program": "VASP 6.6.1, with our DFT code for the band gap and the permittivities, and pydefect 0.10.1 for the correction", "known_error": "Only two deep acceptors' levels were checked, which were 0.06 and 0.13 eV deeper than measured; those tests had no larger supercell and no relaxation in the hybrid."}, "notes": ["Charges from +1 to −1 were calculated, in a supercell of 60 atoms whose images lie 10.1 Å apart. There, at one mean-value k-point, away from Γ, VASP relaxed seven defect structures with PBEsol, and then, with r²SCAN, the best at each charge that the defect held. A relaxation stops, often at its first step in the second functional, once it is predicted to gain under 4 meV more in the first or 8 meV in the second, and that gain is counted. One that runs out of steps may have up to 50 meV left. The size correction (after Kumagai and Oba) uses a static permittivity of 18.3.", "Each charge's spin was chosen in PBEsol, at a k-point that splits degenerate levels, so a higher one may be the true one. Only the nearest neighbours are listed, so longer bonds may be left out.", "The remaining notes are on the crystal's structure and ground state.", "The gap of an oxide of Zn, Cd, In or tetravalent Sn in r²SCAN is often half the real one."], "caution": "Some of these results are doubtful; see the notes after them.", "values": {"host_band_gap_eV": 2.51, "stable_charges": [1, 0, -1], "transition_levels": [{"charges": "+1/0", "above_valence_band_eV": 1.24, "below_conduction_band_eV": 1.27}, {"charges": "0/-1", "above_valence_band_eV": 2.22, "below_conduction_band_eV": 0.29}], "capture_of_a_carrier": {"charge_before": -1, "captures": "hole", "zero_phonon_line_eV": 2.22, "relaxation_energy_eV": 0.91, "mean_phonon_energy_meV": 47, "huang_rhys_factor": 19.5, "classical_barrier_to_nonradiative_capture_eV": 0.47, "emission_peak_if_radiative_eV": 1.31, "emission_width_at_300_K_eV": 0.57}}, "structure": {"cell": {"a": 4.131}, "sites": [["Ba", "1a", 0, 0, 0], ["Sn", "1b", 0.5, 0.5, 0.5], ["O", "3c", 0, 0.5, 0.5]], "relaxed_in": "r²SCAN", "starting_structure": "a measured one from the Crystallography Open Database"}, "ground_state": {"method": "r²SCAN", "program": "our DFT code", "energy_above_hull_meV_per_atom": 0, "magnetic_order": "none"}, "notes_on_the_results": {"notes": ["VASP then relaxed the perfect cell and three of the defect's structures in HSE06, on the same lattice. The perfect cell's atoms hardly moved. The valence-band top is the perfect cell's highest level, moved by r²SCAN's step from its k-point to the true top, and the gap of 2.5 eV is HSE06's by our DFT code. These values leave out spin–orbit coupling, which hardly changes the ground state's gap.", "With r²SCAN, VASP also relaxed the states that are stable or nearly so in a larger supercell, of 130 atoms whose images lie 13.1 Å apart, and corrected them likewise. That changed their energies by −0.03 eV at +1, 0.00 eV at 0 and −0.02 eV at −1. HSE06 wasn't run in that cell, and its energies at those charges are given the same changes.", "As the Fermi level rises through the gap, the defect's charge goes from +1 to 0, then −1. (+1/0) lies 1.24 eV above the valence-band top and 1.27 eV below the conduction-band bottom. (0/−1) lies 2.22 eV above the valence-band top and 0.29 eV below the conduction-band bottom.", "Counting from the valence-band top, the study from r²SCAN's energies, in the same gap, has (+1/0) at 1.33 eV; (0/−1) at 2.30 eV.", "At a charge of −1, it has 2 Sn at 2.02 Å and 4 Ba at 2.88 Å, where O had 2 Sn at 2.07 Å and 4 Ba at 2.92 Å. At a charge of 0, with one unpaired electron and 80% of the atoms' spin on one N, it has 2 Sn at 2.10 Å and 4 Ba at 2.96 Å, where O had 2 Sn at 2.07 Å and 4 Ba at 2.92 Å. At a charge of +1, with two unpaired electrons and 78% of the atoms' spin on one N, it has 2 Sn at 2.19 Å and 4 Ba at 3.01 Å, where O had 2 Sn at 2.07 Å and 4 Ba at 2.92 Å.", "The defect's own relaxation in HSE06 gained 0.01 eV at +1, 0.01 eV at 0 and 0.00 eV at −1.", "At a charge of −1 the defect can capture a hole from the valence-band top, which frees 2.22 eV. The atoms then move, by 2.5 amu^½ Å in mass-weighted distance, and give 0.91 eV to phonons, so the emission peaks at 1.31 eV. Of that relaxation, 0.36 eV is the correction for the cell's size, mostly for the ions' polarisation beyond it. The motion and its forces are only those within the cell. By the forces that set off that motion, the phonons' mean energy is 47 meV, and so the Huang–Rhys factor is 19. That makes the band 0.49 eV wide at half its height in the cold, and 0.57 eV at 300 K. The two states' parabolas cross 0.47 eV up, which is the classical barrier to capture without light. Any error in HSE06's gap passes into these energies. Stiff modes rule the phonons' mean energy, so the Huang–Rhys factor is a lower bound. In our one test, HSE06 put the emission of C in GaN 0.6 eV too low.", "HSE06 often makes so wide a gap too narrow, by a few tenths of an eV or, in the widest, by over 2 eV, so levels may lie further from one edge or both than is given, and one just inside the true gap may be missed."]}, "run_times": {"this_property": ["Our DFT code, r²SCAN single point (5 atoms, 128 k-points): 4 s on 4 vCPUs (AMD EPYC).", "Our DFT code, HSE06 single point (5 atoms, 128 k-points): 8 s on 16 vCPUs (AMD EPYC).", "Our DFT code, r²SCAN single point with band energies (5 atoms, 256 k-points, bands at 4 k-points): 4 s on 4 vCPUs (AMD EPYC).", "Our DFT code, r²SCAN DFPT Γ-point phonons, permittivity and Born charges with their ground state (5 atoms, 256 k-points, further k-points of its own for the field's response): 19 s on 4 vCPUs (AMD EPYC).", "pydefect, finite-size charge corrections, 12 runs: 2 to 3 s each on 4 vCPUs, summing to 32 s.", "Its runs, timed or not, include those on the perfect crystal, and the semilocal search for the defect's structures."]}}